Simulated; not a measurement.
{"film": "amorphous In–Zn oxide (In:Zn = 1:3)", "defect": "one H in an oxygen vacancy", "series": "Single H atoms in oxygen vacancies in amorphous In–Zn oxide (In:Zn = 1:3), from site to site", "method": "Plane-wave PAW DFT in our DFT code, at the one k-point (¼, ¼, ¼) and at the film's own fixed lattice. r²SCAN found the structures, with the middle of a smooth cutoff at 330 eV in the searches and then at 540 eV. HSE06, DD-PBE0 and HISS are single points at those structures, at 510 eV. DD-PBE0 has 1/ε∞ = 0.252 of exact exchange, by the film's calculated ε∞, and HISS is a double range-separated hybrid. An even number of electrons was relaxed without spin, and then tested for a lower magnetic state in r²SCAN, but in the hybrids only at saddles with a narrow gap. \"HSE06, relaxed\" is no single point, but has each structure converged again in HSE06. At each charge DFT relaxed starting structures about the site, and for a full shell that stayed there a learned potential proposed more. The lowest form at the site was taken, which needn't be the lowest in the cell. Where hops were searched, it then settled, step by step, into any lower minimum that it reaches with its electrons kept, either over less than 0.2 eV or, if that minimum is no hop away, by a way no higher than its lowest hop. Values are for the settled form unless they say otherwise. Only forms with the H on metal were searched, and a hydroxyl beside trapped electrons may lie lower. Further electrons count as the defect's if a metal within 4.2 Å of the H has a good share of them, so their trap may be a new bond beside it. Some starts at −1 moved metals or an O by 1 to 3 Å to make room for one, and how fast such a form arises is unknown. The learned potential followed up only the first round of those starts, and only where that gave a new or lower form. A formation energy has the Fermi level at the conduction edge, counts O from ½O₂ and H from ½H₂ at rest, and has Kumagai and Oba's correction for a charge's images. A level (q/q′) is the Fermi level at which those charges tie. Levels are counted from the same method's conduction edge in the perfect cell, with its atoms at rest, so a negative one is in the gap and a positive one in the band. That edge is at Γ, from a 2×2×2 mesh. Electrons that spread over more than a quarter of the atoms are the band's, and give no value. Atoms' shares and charges, lengths and harmonic wavenumbers are r²SCAN's. A free energy adds the ideal gas and three modes for each atom that comes or goes, and no other change in the film's vibrations or edges. To see whether the glass itself had relaxed, each full shell's form was undone, with any missing O put back in the best of up to 25 holes. A form one hop away wasn't, and may include such a gain. It's the end of one of the lowest few hops, and others may end lower. In, Ga and Zn count as bonded to O within 2.65, 2.35 and 2.5 Å, and to H within 2.45, 2.2 and 2.25. A bond to O is broken or made if it passes that by 0.15 Å on both sides. Coordinates are in Å from the O, the vacant site, the H or the middle of two H.", "film's_making": "The film is modelled by 7 cubic, periodic and stoichiometric cells of 153 atoms, with no surface and no hydrogen of their own. A learned potential cooled each from a melt, at 30 K/ps from 1,900 to 700 K, at no pressure. Most compositions were cooled more slowly, but those like this one then tend to crystallise. 3 more of this film's cells were dropped for beginning to crystallise. r²SCAN relaxed the cells to zero pressure, though a cube keeps a shear stress of about 1 GPa, and aged them: it put a vacancy (neutral, and +2) or a proton at each O, or a hydride beside each metal atom, relaxed, undid that and relaxed again, and kept any form that was over 0.04 eV lower with no O–O or metal–metal bond. A wider search can still find lower ones. A sputtered or ALD film isn't made so, and its structure may differ.", "known_errors": "At 34 sites r²SCAN's search was repeated with twice the effort and another seed. Of their 60 forms, 49 kept their energy within 0.05 eV. Seven came out lower, by up to 0.4 eV (about 30% of r²SCAN's gap), and four higher, by up to 0.75. Forms in five compositions were relaxed again in cells eight times as large, in r²SCAN at the lower cutoff and with no new search. Some bare vacancies then gave their electrons to the band, and fell by 0.4 to 1.5 eV (30% of r²SCAN's gap or more), so the small cell can hold forms that a film wouldn't. They were all three neutral ones whose filled level lay within 0.3 eV of the conduction edge, three of 13 from there to 0.7, and seven of nine at +1 within 0.6, but none of 13 deeper forms. With electrons kept at the defect, 39 levels moved by 0.05 eV (root mean square; 4% of that gap), and 81 formation energies by 0.06, but 20 others, in which more than five atoms move over 0.5 Å, by 0.18 (15%). At the same structures, 16 r²SCAN levels differed in VASP by 0.04 eV, and 40 formation energies by 0.07 (root mean squares; 3 and 5% of the gap). From each method's conduction edge, 29 levels lay on average 0.57 eV higher in r²SCAN than in the RPA with G₀W₀'s edge, and 0.40 higher in HSE06 (19 and 14% of G₀W₀'s gap). DD-PBE0's and HISS's differed from the RPA's by 2 and 5% of it (root mean squares), though their gaps are 17% wider. Those tests were made before starts that rearrange the film were added at −1. With about twice the starts, that form's energy then stayed within 0.05 eV at 11 of 16 sites, fell at two, by up to 0.7 eV (about half of r²SCAN's gap), and rose at three, by up to 0.5. In cells eight times as large, 20 forms with two electrons trapped beside one H were relaxed again too. Five of the nine whose filled level lay over r²SCAN's conduction edge or within 0.3 eV of it gave them to the band, but none of 11 deeper ones. With their electrons kept, their levels moved by 0.05 eV (root mean square; 3% of r²SCAN's gap). ", "lab_check": "We found no measured thermodynamic level or formation energy of this defect in an amorphous film, so those and their trends with composition are unchecked. In crystalline ZnO, r²SCAN makes H on an O site a shallow donor, as is observed. Five of hydrogen's harmonic wavenumbers in crystalline ZnO and In₂O₃ were 5.3% from measured ones in r²SCAN (root mean square, with the stretches' anharmonicity taken out), which just misses our bar of 5%. This defect's two were 8% low and 5% high. HSE06's gap of amorphous InGaZnO₄ is 21% under measured ones, and DD-PBE0's and HISS's are 8 to 9% over.", "cell": {"atoms": "In18 Zn54 O81", "side_Å": 12.36, "film's_density_g/cm³": 6.03}, "site": "cell 4, site 144 (Zn4), an O that was chosen at random, apart from its cell's others", "that_O_in_the_perfect_film": {"its_metals_(and_how_many_O_each_has)": "Zn at 1.90 Å (4 O), Zn at 1.96 Å (4 O), Zn at 1.99 Å (4 O), Zn at 2.05 Å (4 O)", "Bader_charge_e": -1.28, "electron's_potential_energy_over_the_mean_at_O_eV": -0.2, "atoms_within_3.5_Å_xyz": "O 0.00 0.00 0.00; Zn -1.16 -1.19 -0.91; Zn -0.89 1.50 0.89; Zn 0.83 -1.25 1.30; Zn 1.15 0.70 -1.55; O 2.19 1.90 -0.41; O 2.28 -0.09 1.88; O -0.41 -2.87 -1.33; O -1.95 2.50 -0.62; O -1.97 -0.30 -2.57; O 2.00 -0.88 -2.43; O 0.29 2.50 2.12; Zn 1.49 -2.54 -1.50; O -2.58 1.03 1.82; O -2.98 -1.55 -0.34; O 1.79 -2.84 0.53; O 0.16 1.76 -2.93"}, "cell's_gap_eV": {"r²SCAN": 1.01, "HSE06": 2.14, "DD-PBE0": 2.85, "HISS": 3.04, "HSE06, relaxed": 2.18}, "calculated_static_permittivity_in_the_correction": 13.3, "charges": [{"charge": "+1", "starting_structures": "25", "hydrogen_is": "H on metal", "hydrogen": [{"nearest_O_Å": 2.639, "its_metals": "Zn at 1.64 Å (3 O), Zn at 1.75 Å (3 O)", "Bader_charge_e": -0.41}], "from_the_chosen_site_Å": 0.33, "film's_change": {"furthest_move": "Zn by 1.66 Å", "move_over_0.5_Å": "3 Zn, 1 O and 1 In", "bonds_broken": "1 In–O and 3 Zn–O", "bonds_made": "1 In–O and 4 Zn–O"}, "atoms_within_3.5_Å_xyz": "H 0.00 0.00 0.00; Zn -0.94 -0.82 -1.06; Zn 0.79 -1.15 1.05; Zn -0.30 1.19 2.20; O 1.73 0.32 1.97; Zn 1.46 1.07 -1.97; O -0.23 -2.45 -1.66; O -2.22 1.28 1.66; O -2.75 -1.31 -0.52; O 2.28 2.04 -0.54; O 1.93 -2.54 0.33; O -1.81 0.05 -2.67; O -0.19 -2.42 2.20; Zn -3.32 0.36 0.29; Zn 1.69 -2.32 -1.73; O 2.17 -0.59 -2.65", "H's_wavenumbers_cm⁻¹": [1477, 1018, 435], "formation_energy_eV": {"r²SCAN": 2.81, "HSE06": 2.96, "DD-PBE0": 3.28, "HISS": 3.6, "HSE06, relaxed": 2.98}, "of_which_the_images'_correction_in_r²SCAN_eV": 0.1, "a_lower_form_one_hop_away": {"hop": "from H on metal to a hydroxyl", "barrier_in_r²SCAN_eV": 1.52, "formation_energy_eV": {"r²SCAN": 2.51, "HSE06": 2.57, "DD-PBE0": 2.9, "HISS": 3.32, "HSE06, relaxed": 2.58}}, "to_add_for_a_free_energy_eV": {"for its O, against 0.2 bar of O₂": {"100 °C": -0.4}, "for its H, against 0.05 bar of H₂": {"100 °C": 0.29}, "note": "Those two gases can't be in equilibrium together. In H₂, water sets a far lower potential for O, which wasn't calculated."}}, {"charge": "0", "starting_structures": "3, of which 3 gave electrons to the conduction band", "no_form": "r²SCAN found none here, and the hybrids weren't tried."}, {"charge": "−1", "starting_structures": "67, of which 43 gave electrons to the conduction band, 6 trapped their charge elsewhere in the film and 2 went to another place or bonding", "hydrogen_is": "H on metal", "hydrogen": [{"nearest_O_Å": 2.528, "its_metals": "Zn at 1.65 Å (4 O), Zn at 1.68 Å (3 O)", "Bader_charge_e": -0.44}], "trapped_electrons": {"of_the_highest_filled_level": "Zn with 3 O has 17% (and gains 0.51 e), Zn with 3 O has 12% (and gains 0.33 e), Zn with 3 O has 11% (and gains 0.26 e)", "closest_of_those_metals": "Zn–Zn at 2.44 Å, against 2.73 in the perfect film"}, "from_the_chosen_site_Å": 0.5, "film's_change": {"furthest_move": "O by 2.23 Å", "move_over_0.5_Å": "1 O and 4 Zn", "bonds_broken": "5 Zn–O", "bonds_made": "1 In–O and 3 Zn–O"}, "atoms_within_3.5_Å_xyz": "H 0.00 0.00 0.00; Zn -1.29 -0.98 -0.32; Zn 0.97 0.74 -1.16; Zn 0.51 -1.36 1.92; O -1.32 -0.61 2.07; O 2.02 1.87 0.05; O 1.82 -0.85 -2.03; O -0.65 -2.71 -0.83; Zn 1.26 -2.47 -1.01; O -2.13 -0.18 -2.04; O 1.97 -0.11 2.37; O -0.01 1.86 -2.47; Zn -1.16 1.19 2.79; O 1.60 -2.74 1.00; O -3.19 -1.39 0.16", "H's_wavenumbers_cm⁻¹": [1646, 1032, 432], "trapped_electrons'_Kohn–Sham_level_eV": {"r²SCAN": 0.12, "HSE06": -0.44, "DD-PBE0": -1.1, "HISS": -0.9, "HSE06, relaxed": -0.51}, "formation_energy_eV": {"r²SCAN": 5.06, "HSE06": 4.8, "DD-PBE0": 4.5, "HISS": 4.79, "HSE06, relaxed": 4.76}, "of_which_the_images'_correction_in_r²SCAN_eV": 0.09, "to_add_for_a_free_energy_eV": {"for its O, against 0.2 bar of O₂": {"100 °C": -0.4}, "for its H, against 0.05 bar of H₂": {"100 °C": 0.3}, "note": "Those two gases can't be in equilibrium together. In H₂, water sets a far lower potential for O, which wasn't calculated."}}], "level_(+1/−1)_from_the_conduction_edge_eV": {"r²SCAN": 1.12, "HSE06": 0.92, "DD-PBE0": 0.61, "HISS": 0.6, "HSE06, relaxed": 0.89}, "that_level_with_the_lower_forms_one_hop_away_eV": {"r²SCAN": 1.27, "HSE06": 1.12, "DD-PBE0": 0.8, "HISS": 0.73, "HSE06, relaxed": 1.09}, "stable_charge_at_the_conduction_edge,_before_any_hop": {"r²SCAN": "+1", "HSE06": "+1", "DD-PBE0": "+1", "HISS": "+1", "HSE06, relaxed": "+1"}, "those_methods_agree_on_it": true, "formation_energy_of_this_site's_vacancy_with_no_H,_before_any_settling_elsewhere,_by_charge_eV": {"+2": {"r²SCAN": 3.53, "HSE06": 3.79, "DD-PBE0": 4.42, "HISS": 4.77, "HSE06, relaxed": 3.83}, "0": {"r²SCAN": 3.65, "HSE06": 3.53, "DD-PBE0": 3.55, "HISS": 3.94, "HSE06, relaxed": 3.52}}, "energy_of_filling_it_from_H₂,_for_each_H,_with_electrons_at_the_conduction_edge_eV": {"from charge 0 to +1": {"r²SCAN": -0.84, "HSE06": -0.57, "DD-PBE0": -0.28, "HISS": -0.35, "HSE06, relaxed": -0.55}, "from charge +2 to +1": {"r²SCAN": -0.71, "HSE06": -0.83, "DD-PBE0": -1.15, "HISS": -1.18, "HSE06, relaxed": -0.85}}, "notes": ["At charge +1, the film doesn't go back once the defect is undone, but in r²SCAN stays 0.18 eV over where it began.", "At charge −1, in r²SCAN, the highest filled level lies over the conduction edge or within 0.3 eV of it, so in a larger cell the band may take its electrons.", "At charge −1, the film doesn't go back once the defect is undone, but in r²SCAN stays 0.18 eV over where it began."], "note_on_the_runs": "A run of rough relaxations has up to four, with the time of all and the steps of the longest.", "run_times": ["rough r²SCAN relaxations of a search, in our DFT code, 25 runs (153 atoms): 54 to 758 s each on 8 vCPUs (AMD EPYC).", "relaxations with a learned potential, and not DFT, 2 runs (153 atoms): 3 to 7 s each on one shared H100.", "rough r²SCAN relaxations of a search, in our DFT code, 24 runs (153 atoms): 121 to 978 s each on 4 vCPUs (AMD EPYC, Intel Xeon).", "r²SCAN relaxation and single point, in our DFT code, 4 runs (153 atoms): 120 to 504 s each on 8 vCPUs (AMD EPYC, Intel Xeon).", "single points in HSE06, DD-PBE0, HISS, with the search for lower states, in our DFT code, 2 runs (153 atoms): 34 to 40 s each on one H200.", "HSE06 relaxation and single point, in our DFT code, 2 runs (153 atoms): 17 to 24 s each on one H200.", "r²SCAN force constants by finite differences, in our DFT code, 3 runs (153 atoms): 110 to 390 s each on 8 vCPUs (AMD EPYC, Intel Xeon).", "single points in HSE06, DD-PBE0, HISS, with the search for lower states, in our DFT code (153 atoms): 585 s on 16 vCPUs (AMD EPYC).", "HSE06 relaxation and single point, in our DFT code (153 atoms): 1,166 s on 16 vCPUs (Intel Xeon).", "the molecule O₂ in each method, in our DFT code (2 atoms): 72 s on one H200.", "the molecule H₂ in each method, in our DFT code (2 atoms): 55 s on one H200.", "rough r²SCAN relaxations of a search, in our DFT code (153 atoms): 7 s on one H200.", "r²SCAN relaxation and single point, in our DFT code (153 atoms): 16 s on one H200.", "single points in r²SCAN, HSE06, DD-PBE0, HISS, with the search for lower states, in our DFT code (153 atoms): 109 s on one H200.", "single points in HSE06, with the search for lower states, in our DFT code (153 atoms): 31 s on one H200."]}